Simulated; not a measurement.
{"formula": "MgBe2N2", "space_group": "P-3m1", "property": "lattice thermal conductivity", "of": {"temperature_K": 600}, "method": {"name": "the phonons' Boltzmann equation with three-phonon, four-phonon and isotope scattering, and wave-like tunnelling between branches, on forces from r²SCAN", "program": "The DFT code, phono3py 4.13 and FourPhonon 1.3, with our own scripts for the force constants", "known_error": "In our test of r²SCAN near 300 K on 44 crystals that are bonded in three dimensions, it lay typically 13% above single crystals' measured values and 50% above polycrystals', and one in ten was off by a factor of 2."}, "notes": ["The crystal is taken as perfectly ordered, and any mixing of its elements on one kind of site, as in a solid solution, would usually lower the conductivity, and greatly if their masses differ widely.", "The conductivity is a mean over directions, for the perfect lattice as it is at 0 K, whether or not that survives to this temperature.", "The force constants were fitted to the forces in 114 randomly displaced supercells, with Born charges found by perturbation theory with r²SCAN.", "The strongest bonds set the cubic forces' share, which says little of a loosely held atom.", "The carriers' medians are weighted by the heat that each mode carries, and that of the free path needn't be the product of the other two. These medians follow whichever modes still carry the heat, so more scattering can raise them.", "Branches are counted from the lowest at each wavevector.", "The phonons' mesh has 2,601 wavevectors, and a listed mode's share of the heat is that of all its equivalent wavevectors together. The modes nearest Γ also stand for the longer waves that the mesh misses, so their shares, and those of the lowest frequencies, depend on the mesh.", "Tunnelling between branches is in the conductivity, and is left out of the shares of the heat and of the medians.", "The grains' walls are taken to scatter every phonon. The values by axis within one grain have the bulk crystal's tunnelling.", "Wavevectors q are in the reciprocal axes of the conventional cell.", "The remaining notes are on the crystal's structure and ground state.", "The gap in r²SCAN is typically 20 to 30% too narrow, by our tests."], "structure": {"cell": {"a": 2.939, "c": 5.06}, "sites": [["Mg", "1a", 0, 0, 0], ["Be", "2d", "1/3", "2/3", 0.3721], ["N", "2d", "1/3", "2/3", 0.7226]], "relaxed_in": "r²SCAN", "starting_structure": "a measured one from the Crystallography Open Database"}, "values": {"conductivity_W_per_m_K": 18, "conductivity_by_axis_W_per_m_K": {"a": 21, "b": 21, "c": 12}, "isotopically_pure_conductivity_W_per_m_K": 18, "conductivity_in_100_nm_grains_W_per_m_K": 15, "conductivity_by_axis_within_one_100_nm_grain_W_per_m_K": {"a": 17, "b": 17, "c": 9.2}, "frequency_below_which_heat_is_carried_in_100_nm_grains_cm-1": {"50%": 290, "90%": 562}, "percent_of_heat_by_the_lowest_three_branches_in_100_nm_grains": 55, "lattice_thermal_diffusivity_mm2_per_s": 3.8, "isochoric_heat_capacity_MJ_per_m3_K": 4.66, "heat_carriers": {"median_free_path_nm": 9.0, "median_speed_km_per_s": 6.3, "median_lifetime_ps": 1.5, "percent_of_heat_capacity_that_carries_half_the_heat": 2.5}, "frequency_below_which_heat_is_carried_cm-1": {"50%": 249, "90%": 541}, "percent_of_heat_by_frequency_cm-1": {"0 to 100": 15, "100 to 200": 23, "200 to 300": 20, "300 to 400": 11, "400 to 500": 16, "500 to 600": 8, "600 to 700": 3, "over 700": 4}, "percent_of_heat_by_branch": {"1": 13, "2": 26, "3": 23, "4": 11, "5": 7, "6": 7, "7 to 15": 14}, "modes_that_carry_the_most_heat": [{"branch": 3, "at": "q = (1/17, 0, 0)", "equivalent_wavevectors": 6, "frequency_cm-1": 94, "speed_km_per_s": 12, "lifetime_ps": 9.5, "percent_of_heat": 3.8}, {"branch": 2, "at": "q = (1/17, 0, 0)", "equivalent_wavevectors": 6, "frequency_cm-1": 62, "speed_km_per_s": 8.0, "lifetime_ps": 15, "percent_of_heat": 2.6}, {"branch": 2, "at": "q = (1/17, 0, 1/9)", "equivalent_wavevectors": 6, "frequency_cm-1": 88, "speed_km_per_s": 8.2, "lifetime_ps": 15, "percent_of_heat": 2.4}, {"branch": 3, "at": "q = (0, 1/17, 1/9)", "equivalent_wavevectors": 6, "frequency_cm-1": 129, "speed_km_per_s": 12, "lifetime_ps": 5.9, "percent_of_heat": 1.9}, {"branch": 2, "at": "q = (1/17, 1/17, 0)", "equivalent_wavevectors": 6, "frequency_cm-1": 114, "speed_km_per_s": 8.4, "lifetime_ps": 11, "percent_of_heat": 1.6}, {"branch": 1, "at": "q = (1/17, 0, 0)", "equivalent_wavevectors": 6, "frequency_cm-1": 60, "speed_km_per_s": 7.8, "lifetime_ps": 8.0, "percent_of_heat": 1.3}, {"branch": 3, "at": "q = (1/17, 1/17, 1/9)", "equivalent_wavevectors": 12, "frequency_cm-1": 179, "speed_km_per_s": 11, "lifetime_ps": 2.6, "percent_of_heat": 1.3}, {"branch": 3, "at": "q = (0, 0, 1/9)", "equivalent_wavevectors": 2, "frequency_cm-1": 82, "speed_km_per_s": 11, "lifetime_ps": 9.9, "percent_of_heat": 1.2}], "heat_capacity_weighted_anharmonic_linewidth_percent_of_frequency": 1.8, "cubic_forces_at_classical_thermal_displacements_percent_of_harmonic": 16, "four_phonon_percent_of_heat_carrying_phonons_scattering": 10, "tunnelling_percent_of_conductivity": 3}, "ground_state": {"method": "r²SCAN", "program": "dft", "energy_above_hull_meV_per_atom": 0, "magnetic_order": "none"}, "notes_on_the_results": {"notes": ["The conductivity would be 13% higher without four-phonon scattering, and 2% lower in the relaxation-time approximation.", "Our own correction for the longest sound waves, which phono3py's mesh samples poorly, gives 8% of the conductivity.", "Tunnelling isn't calculated again for the mean values without four-phonon scattering, with one isotope of each element and in grains, but is held at 0.59 W/(m K).", "By the fitted force constants, the lowest optical mode at Γ is 329 cm⁻¹, moving the atoms mostly perpendicular to c, with 65% of its kinetic energy on Mg, 20% on N and 15% on Be; and the lowest mode of the waves that double the cell, at A, is 216 cm⁻¹, moving the atoms mostly perpendicular to c, with 59% of its kinetic energy on N and 41% on Be.", "A separate calculation of its harmonic spectrum, by frozen waves, found no imaginary mode at its own wavevectors."]}, "run_times": {"this_property": ["Drawing of randomly displaced supercells: 1 s on 4 vCPUs (AMD EPYC).", "r²SCAN single point, 118 runs: from 5 s (20 atoms, 3×3×3 k-mesh) to 12 s (25 atoms, 30 k-points) on 4 vCPUs (AMD EPYC), summing to 16 min.", "r²SCAN DFPT permittivity and Born charges with their ground state (5 atoms, 320 k-points, further k-points of its own for the field's response): 5 s on 4 vCPUs (Intel Xeon 6975P-C).", "phono3py and FourPhonon, phonon Boltzmann transport with three-phonon scattering and randomly sampled four-phonon processes, after a fit of force constants to given forces (5 atoms, 2,601 three-phonon q-points): 2.6 min on 16 vCPUs (Intel Xeon).", "Together these used 1.8 vCPU-hours."]}}